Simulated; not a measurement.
{"formula": "Sr2YMn2GaO7", "space_group": "Ima2", "property": "magnetic ground state among collinear orders", "method": {"name": "r²SCAN+U (U = 1.7 eV on Mn)", "program": "dft", "known_error": "On oxides and halides with a U in our tests, it told rightly whether a magnet has a net moment or is an antiferromagnet in 158 of 184, missed measured ordered moments by 0.3 μB on average, and gave an order to 10 of 11 that really have none. Its competing phases and elements may have used any of our builds. Put on one zero, their energies agreed within 0.13 meV per atom in nine of ten, but about one magnetic run in fifty ended in another state."}, "notes": ["The moments are spins alone, and a site's is that within a sphere whose radius is about 0.4 of its atom's shortest bond.", "In our tests on oxides of divalent Mn or Ni, the gap in r²SCAN with a U was mostly too narrow, by up to 1.8 eV."], "caution": "Some of these results are doubtful; see the notes after them.", "values": {"magnetic_order": "antiferromagnetic", "kind_of_order_is_decided_in_this_method": true, "net_moment_μB_per_formula_unit": 0.0, "site_moments_μB": {"Mn": [4.01, -4.01]}, "list_of_orders": [{"order": "the ground state's order (spins opposed in all of the Mn–Mn pairs at 3.64 Å, all at 4.03 Å, all at 4.10 Å and all at 7.48 Å)", "energy_meV_per_magnetic_atom": -71}, {"order": "spins opposed in all of the Mn–Mn pairs at 3.64 Å, all at 4.03 Å, all at 4.10 Å and none at 7.48 Å", "energy_meV_per_magnetic_atom": -70}, {"order": "spins opposed in all of the Mn–Mn pairs at 3.64 Å, half at 4.03 Å, half at 4.10 Å and none at 7.48 Å", "energy_meV_per_magnetic_atom": -54}, {"order": "spins opposed in none of the Mn–Mn pairs at 3.64 Å, all at 4.03 Å, all at 4.10 Å and all at 7.48 Å", "energy_meV_per_magnetic_atom": -54}, {"order": "parallel spins", "energy_meV_per_magnetic_atom": 0}]}, "structure": {"cell": {"a": 22.197, "b": 5.823, "c": 5.645}, "sites": [["Sr", "8c", 0.1531, 0.0283, 0], ["Y", "4a", 0, 0, 0.0041], ["Mn", "8c", 0.0808, 0.5039, 0.01], ["Ga", "4b", 0.25, 0.5764, 0.9761], ["O", "4b", 0.25, 0.6449, 0.6474], ["O", "8c", 0.0638, 0.2083, 0.2234], ["O", "8c", 0.0701, 0.7014, 0.3095], ["O", "8c", 0.1774, 0.0578, 0.5368]], "relaxed_in": "r²SCAN+U (U = 1.7 eV on Mn)", "starting_structure": "a calculated one from the Materials Project"}, "ground_state": {"method": "r²SCAN+U", "program": "dft", "energy_above_hull_meV_per_atom": 43}, "notes_on_the_results": {"notes": ["By their coarse meshes of k-points, the list's energies can be several meV off.", "Spins are opposed in all of the Mn–Mn pairs at 3.59 Å and in all at 4.02 Å. The pairs that O bridges at over 140° are Mn–O–Mn at 4.02 Å (154°) and 4.09 Å (153°), all opposed.", "This is the lowest state found from 13 collinear starts. The list's distances and energies, per Mn, are from rougher runs with fewer k-points, on the structure relaxed from parallel spins. With the two compared states relaxed and with the full k-points, this state lies 75 meV per Mn below parallel spins. The list leaves out further states, from −53 up. In the list, the state at 0 is a metal."]}}